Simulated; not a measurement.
{"series": "Binding of L, with a charge of −1, to give Cu(I) with 2 × L, at a net charge of −1", "what_changes": "the ligand L", "about": "These values are gathered from the members' own records, and the series may have further members that aren't given here. A pair of members is compared in the methods that have both. The methods disagree on it if two put it in opposite orders, each by more than any stated margin, and it's otherwise too close to tell if one is within that margin. Signs are counted likewise. A percentage is null where the mean size is within the margin. Agreement between methods doesn't show that they're right.", "quantities": [{"quantity": "log₁₀ K of binding, with 12 outer waters", "methods_and_checks": ["Single points in def2-TZVPD and SMD water, with any CCSD(T) in a local approximation (DLPNO) and near its basis limit, on B3LYP-D4's structures and vibrations of the lowest forms that a learned potential proposed, at 25 °C. Any CCSD(T) has ωB97M-V's outer waters. All methods share their arrangements, which scatter by about 6 kJ/mol a solute, so small differences between members may be chance. Against 553 binding constants that were measured, or follow from measured constants, ωB97M-V's values with 12 outer waters were 2.5 powers of ten off on average (50% of their mean size), with a mean error of +1.8. The other methods' average misses were: PBE0-D3(BJ) 3.3, r²SCAN-D4 2.9, CCSD(T) 2.5 (on 131). Between like-charged cases that differ only in the ion or the ligand, the 2741 changes were off by 67% of their measured mean size, and 92% of the 1754 of a power of ten or more had the right sign. Within one oxidation state, the 2708 changes were off by 67% of their measured mean size, and 92% of the 1736 of a power of ten or more had the right sign. The check of ωB97M-V, whose marks were 2 powers of ten, 50% and 85%, was missed."], "members": [{"member": "1,2,4-triazole, as C₂H₂N₃⁻", "note": "[Cu(C₂H₃N₃)(OH)] + C₂H₂N₃⁻ ⇌ [Cu(C₂H₂N₃)₂]⁻ + H₂O.", "ωB97M-V": 9.7, "PBE0-D3(BJ)": 10.3, "r²SCAN-D4": 9.4, "CCSD(T)": 10.1}, {"member": "5-aminotetrazolate, as CH₂N₅⁻", "note": "[Cu(CH₂N₅)(H₂O)] + CH₂N₅⁻ ⇌ [Cu(CH₂N₅)₂]⁻ + H₂O.", "ωB97M-V": 7.0, "PBE0-D3(BJ)": 6.7, "r²SCAN-D4": 7.0, "CCSD(T)": 7.5}, {"member": "acetate, as C₂H₃O₂⁻", "note": "[Cu(C₂H₃O₂)(H₂O)] + C₂H₃O₂⁻ ⇌ [Cu(C₂H₃O₂)₂]⁻ + H₂O.", "ωB97M-V": 0.8, "PBE0-D3(BJ)": 1.2, "r²SCAN-D4": 0.2, "CCSD(T)": 1.3}, {"member": "acetylacetonate, as C₅H₇O₂⁻", "note": "[Cu(C₅H₇O₂)(H₂O)] + C₅H₇O₂⁻ ⇌ [Cu(C₅H₇O₂)₂]⁻ + H₂O.", "ωB97M-V": 4.0, "PBE0-D3(BJ)": 3.2, "r²SCAN-D4": 5.1}, {"member": "benzotriazole, as C₆H₄N₃⁻", "note": "[Cu(C₆H₄N₃)(H₂O)] + C₆H₄N₃⁻ ⇌ [Cu(C₆H₄N₃)₂]⁻ + H₂O.", "ωB97M-V": 7.1, "PBE0-D3(BJ)": 6.6, "r²SCAN-D4": 6.1}, {"member": "bromide, as Br⁻", "note": "[CuBr(H₂O)₃] + Br⁻ ⇌ [CuBr₂]⁻ + 3 H₂O.", "ωB97M-V": 2.3, "PBE0-D3(BJ)": 4.7, "r²SCAN-D4": 2.9, "CCSD(T)": 6.0}, {"member": "cyanide, as CN⁻", "note": "[Cu(CN)(H₂O)₃] + CN⁻ ⇌ [Cu(CN)₂(H₂O)₂]⁻ + H₂O.", "ωB97M-V": 12.0, "PBE0-D3(BJ)": 13.2, "r²SCAN-D4": 13.4}, {"member": "glycinate, as C₂H₄NO₂⁻", "note": "[Cu(C₂H₄NO₂)(H₂O)] + C₂H₄NO₂⁻ ⇌ [Cu(C₂H₄NO₂)₂]⁻ + H₂O.", "ωB97M-V": 5.1, "PBE0-D3(BJ)": 3.9, "r²SCAN-D4": 4.1, "CCSD(T)": 6.0}, {"member": "imidazole, as C₃H₃N₂⁻", "note": "[Cu(C₃H₄N₂)(OH)] + C₃H₃N₂⁻ ⇌ [Cu(C₃H₃N₂)₂]⁻ + H₂O.", "ωB97M-V": 4.4, "PBE0-D3(BJ)": 4.2, "r²SCAN-D4": 3.5, "CCSD(T)": 5.2}, {"member": "iodide, as I⁻", "note": "[CuI(H₂O)₃] + I⁻ ⇌ [CuI₂(H₂O)₂]⁻ + H₂O.", "ωB97M-V": 1.9, "PBE0-D3(BJ)": 2.3, "r²SCAN-D4": 2.4}, {"member": "nitrate, as NO₃⁻", "note": "[Cu(NO₃)(H₂O)₃] + NO₃⁻ ⇌ [Cu(NO₃)₂(H₂O)₂]⁻ + H₂O.", "ωB97M-V": 0.2, "PBE0-D3(BJ)": 0.6, "r²SCAN-D4": 0.0, "CCSD(T)": 0.3}, {"member": "pyrazole, as C₃H₃N₂⁻", "note": "[Cu(C₃H₄N₂)(OH)] + C₃H₃N₂⁻ ⇌ [Cu(C₃H₃N₂)₂]⁻ + H₂O.", "ωB97M-V": 5.5, "PBE0-D3(BJ)": 5.7, "r²SCAN-D4": 5.4, "CCSD(T)": 6.2}], "agreement": {"margin": 0.5, "all methods": {"on_each_member's_sign": {"agree": 10, "disagree": 0, "too_close_to_tell": 2}, "on_each_pair's_order": {"agree": 54, "disagree": 5, "too_close_to_tell": 7}}, "PBE0-D3(BJ) against ωB97M-V": {"on_each_member's_sign": {"agree": 11, "disagree": 0, "too_close_to_tell": 1}, "on_each_pair's_order": {"agree": 58, "disagree": 2, "too_close_to_tell": 6}, "mean_difference": 0.217, "mean_absolute_difference_as_percent_of_the_mean_size": 14.3, "mean_absolute_difference_in_changes_between_members_as_percent_of_their_mean_size": 25.7}, "r²SCAN-D4 against ωB97M-V": {"on_each_member's_sign": {"agree": 10, "disagree": 0, "too_close_to_tell": 2}, "on_each_pair's_order": {"agree": 59, "disagree": 1, "too_close_to_tell": 6}, "mean_difference": -0.0417, "mean_absolute_difference_as_percent_of_the_mean_size": 12.8, "mean_absolute_difference_in_changes_between_members_as_percent_of_their_mean_size": 22.7}, "CCSD(T) against ωB97M-V": {"on_each_member's_sign": {"agree": 7, "disagree": 0, "too_close_to_tell": 1}, "on_each_pair's_order": {"agree": 24, "disagree": 1, "too_close_to_tell": 3}, "mean_difference": 0.95, "mean_absolute_difference_as_percent_of_the_mean_size": 21.7, "mean_absolute_difference_in_changes_between_members_as_percent_of_their_mean_size": 26.7}}}, {"quantity": "log₁₀ K of binding, with no outer waters", "methods_and_checks": ["Single points in def2-TZVPD and SMD water, with any CCSD(T) in a local approximation (DLPNO) and near its basis limit, on B3LYP-D4's structures and vibrations of the lowest forms that a learned potential proposed, at 25 °C. Each species' form was chosen by ωB97M-V, allowing for outer waters, and so needn't be its lowest without them, or in another method. Against 553 binding constants that were measured, or follow from measured constants, ωB97M-V's values with no outer waters were 9.3 powers of ten off on average (185% of their mean size), with a mean error of +9.3. The other methods' average misses were: PBE0-D3(BJ) 10.0, r²SCAN-D4 10.1, LC-ωPBE-D3(BJ) 10.4, CCSD(T) 9.1 (on 188). Between like-charged cases that differ only in the ion or the ligand, the 2741 changes were off by 121% of their measured mean size, and 93% of the 1754 of a power of ten or more had the right sign. Within one oxidation state, the 2708 changes were off by 120% of their measured mean size, and 93% of the 1736 of a power of ten or more had the right sign. The check of ωB97M-V, whose marks were 2 powers of ten, 50% and 85%, was missed."], "members": [{"member": "1,2,4-triazole, as C₂H₂N₃⁻", "note": "[Cu(C₂H₃N₃)(OH)] + C₂H₂N₃⁻ ⇌ [Cu(C₂H₂N₃)₂]⁻ + H₂O.", "ωB97M-V": 10.7, "PBE0-D3(BJ)": 11.3, "r²SCAN-D4": 11.0, "LC-ωPBE-D3(BJ)": 10.7, "CCSD(T)": 11.2}, {"member": "5-aminotetrazolate, as CH₂N₅⁻", "note": "[Cu(CH₂N₅)(H₂O)] + CH₂N₅⁻ ⇌ [Cu(CH₂N₅)₂]⁻ + H₂O.", "ωB97M-V": 7.6, "PBE0-D3(BJ)": 8.8, "r²SCAN-D4": 9.5, "LC-ωPBE-D3(BJ)": 9.1, "CCSD(T)": 8.1}, {"member": "acetate, as C₂H₃O₂⁻", "note": "[Cu(C₂H₃O₂)(H₂O)] + C₂H₃O₂⁻ ⇌ [Cu(C₂H₃O₂)₂]⁻ + H₂O.", "ωB97M-V": 5.2, "PBE0-D3(BJ)": 5.4, "r²SCAN-D4": 6.5, "LC-ωPBE-D3(BJ)": 5.4, "CCSD(T)": 5.7}, {"member": "acetylacetonate, as C₅H₇O₂⁻", "note": "[Cu(C₅H₇O₂)(H₂O)] + C₅H₇O₂⁻ ⇌ [Cu(C₅H₇O₂)₂]⁻ + H₂O.", "ωB97M-V": 5.3, "PBE0-D3(BJ)": 6.0, "r²SCAN-D4": 7.6, "LC-ωPBE-D3(BJ)": 7.0}, {"member": "benzotriazole, as C₆H₄N₃⁻", "note": "[Cu(C₆H₄N₃)(H₂O)] + C₆H₄N₃⁻ ⇌ [Cu(C₆H₄N₃)₂]⁻ + H₂O.", "ωB97M-V": 9.1, "PBE0-D3(BJ)": 10.3, "r²SCAN-D4": 10.9, "LC-ωPBE-D3(BJ)": 10.8}, {"member": "bromide, as Br⁻", "note": "[CuBr(H₂O)₃] + Br⁻ ⇌ [CuBr₂]⁻ + 3 H₂O.", "ωB97M-V": 12.2, "PBE0-D3(BJ)": 13.7, "r²SCAN-D4": 12.5, "LC-ωPBE-D3(BJ)": 14.1, "CCSD(T)": 15.9}, {"member": "cyanide, as CN⁻", "note": "[Cu(CN)(H₂O)₃] + CN⁻ ⇌ [Cu(CN)₂(H₂O)]⁻ + 2 H₂O.", "ωB97M-V": 15.3, "PBE0-D3(BJ)": 17.5, "r²SCAN-D4": 16.7, "LC-ωPBE-D3(BJ)": 17.6, "CCSD(T)": 18.1}, {"member": "glycinate, as C₂H₄NO₂⁻", "note": "[Cu(C₂H₄NO₂)(H₂O)] + C₂H₄NO₂⁻ ⇌ [Cu(C₂H₄NO₂)₂]⁻ + H₂O.", "ωB97M-V": 6.4, "PBE0-D3(BJ)": 7.0, "r²SCAN-D4": 7.8, "LC-ωPBE-D3(BJ)": 7.5, "CCSD(T)": 7.4}, {"member": "imidazole, as C₃H₃N₂⁻", "note": "[Cu(C₃H₄N₂)(OH)] + C₃H₃N₂⁻ ⇌ [Cu(C₃H₃N₂)₂]⁻ + H₂O.", "ωB97M-V": 7.3, "PBE0-D3(BJ)": 7.9, "r²SCAN-D4": 7.4, "LC-ωPBE-D3(BJ)": 7.4, "CCSD(T)": 8.0}, {"member": "iodide, as I⁻", "note": "[CuI(H₂O)₃] + I⁻ ⇌ [CuI₂(H₂O)]⁻ + 2 H₂O.", "ωB97M-V": 8.2, "PBE0-D3(BJ)": 9.4, "r²SCAN-D4": 8.4, "LC-ωPBE-D3(BJ)": 9.5, "CCSD(T)": 9.9}, {"member": "nitrate, as NO₃⁻", "note": "[Cu(NO₃)(H₂O)₃] + NO₃⁻ ⇌ [Cu(NO₃)₂(H₂O)₂]⁻ + H₂O.", "ωB97M-V": 0.0, "PBE0-D3(BJ)": 0.3, "r²SCAN-D4": 1.7, "LC-ωPBE-D3(BJ)": -0.3, "CCSD(T)": 0.1}, {"member": "pyrazole, as C₃H₃N₂⁻", "note": "[Cu(C₃H₄N₂)(OH)] + C₃H₃N₂⁻ ⇌ [Cu(C₃H₃N₂)₂]⁻ + H₂O.", "ωB97M-V": 8.7, "PBE0-D3(BJ)": 9.1, "r²SCAN-D4": 8.8, "LC-ωPBE-D3(BJ)": 8.6, "CCSD(T)": 9.4}], "agreement": {"margin": 0.5, "all methods": {"on_each_member's_sign": {"agree": 11, "disagree": 0, "too_close_to_tell": 1}, "on_each_pair's_order": {"agree": 56, "disagree": 2, "too_close_to_tell": 8}}, "PBE0-D3(BJ) against ωB97M-V": {"on_each_member's_sign": {"agree": 11, "disagree": 0, "too_close_to_tell": 1}, "on_each_pair's_order": {"agree": 61, "disagree": 0, "too_close_to_tell": 5}, "mean_difference": 0.892, "mean_absolute_difference_as_percent_of_the_mean_size": 11.1, "mean_absolute_difference_in_changes_between_members_as_percent_of_their_mean_size": 15.1}, "r²SCAN-D4 against ωB97M-V": {"on_each_member's_sign": {"agree": 11, "disagree": 0, "too_close_to_tell": 1}, "on_each_pair's_order": {"agree": 56, "disagree": 2, "too_close_to_tell": 8}, "mean_difference": 1.07, "mean_absolute_difference_as_percent_of_the_mean_size": 13.3, "mean_absolute_difference_in_changes_between_members_as_percent_of_their_mean_size": 21.6}, "LC-ωPBE-D3(BJ) against ωB97M-V": {"on_each_member's_sign": {"agree": 11, "disagree": 0, "too_close_to_tell": 1}, "on_each_pair's_order": {"agree": 56, "disagree": 0, "too_close_to_tell": 10}, "mean_difference": 0.95, "mean_absolute_difference_as_percent_of_the_mean_size": 12.7, "mean_absolute_difference_in_changes_between_members_as_percent_of_their_mean_size": 24.6}, "CCSD(T) against ωB97M-V": {"on_each_member's_sign": {"agree": 9, "disagree": 0, "too_close_to_tell": 1}, "on_each_pair's_order": {"agree": 43, "disagree": 0, "too_close_to_tell": 2}, "mean_difference": 1.22, "mean_absolute_difference_as_percent_of_the_mean_size": 15.0, "mean_absolute_difference_in_changes_between_members_as_percent_of_their_mean_size": 26.3}}}, {"quantity": "the product's shortest bond from the centre to that ligand, in Å", "methods_and_checks": ["B3LYP-D4 in C-PCM water, with no outer waters. Each species' form was chosen by ωB97M-V, allowing for outer waters, and so needn't be its lowest without them, or in another method."], "members": [{"member": "1,2,4-triazole, as C₂H₂N₃⁻", "note": "In [Cu(C₂H₂N₃)₂]⁻.", "B3LYP-D4": 1.88}, {"member": "5-aminotetrazolate, as CH₂N₅⁻", "note": "In [Cu(CH₂N₅)₂]⁻.", "B3LYP-D4": 1.882}, {"member": "acetate, as C₂H₃O₂⁻", "note": "In [Cu(C₂H₃O₂)₂]⁻.", "B3LYP-D4": 1.879}, {"member": "acetylacetonate, as C₅H₇O₂⁻", "note": "In [Cu(C₅H₇O₂)₂]⁻.", "B3LYP-D4": 2.015}, {"member": "benzotriazole, as C₆H₄N₃⁻", "note": "In [Cu(C₆H₄N₃)₂]⁻.", "B3LYP-D4": 1.879}, {"member": "bromide, as Br⁻", "note": "In [CuBr₂]⁻.", "B3LYP-D4": 2.298}, {"member": "cyanide, as CN⁻", "note": "In [Cu(CN)₂(H₂O)]⁻.", "B3LYP-D4": 1.908}, {"member": "glycinate, as C₂H₄NO₂⁻", "note": "In [Cu(C₂H₄NO₂)₂]⁻.", "B3LYP-D4": 1.951}, {"member": "imidazole, as C₃H₃N₂⁻", "note": "In [Cu(C₃H₃N₂)₂]⁻.", "B3LYP-D4": 1.878}, {"member": "iodide, as I⁻", "note": "In [CuI₂(H₂O)]⁻.", "B3LYP-D4": 2.537}, {"member": "nitrate, as NO₃⁻", "note": "In [Cu(NO₃)₂(H₂O)₂]⁻.", "B3LYP-D4": 2.113}, {"member": "pyrazole, as C₃H₃N₂⁻", "note": "In [Cu(C₃H₃N₂)₂]⁻.", "B3LYP-D4": 1.877}]}]}